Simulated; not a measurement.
{"formula": "PbCN2", "space_group": "Pnma", "property": "band gap", "method": {"name": "HSE06, without phonons or spin–orbit coupling, but for the values that name the coupling", "program": "dft", "known_error": "In our tests on 150 semiconductors to which it gave 1 to 4 eV, HSE06 missed the measured gap by 0.3 eV on average, and was up to about 1 eV too narrow in ionic ones."}, "notes": ["HSE06's band edges were sought on its k-mesh, at points where the ground state's bands lie at or near their edges, and where its own levels pointed to a narrower gap. So a place that symmetry doesn't fix is usually taken from those bands, and is only rough.", "The change that spin–orbit coupling makes to the gap is from HSE06 made self-consistent with it.", "In our tests on 16 gaps under 4 eV, HSE06 with the coupling was 0.2 eV narrower than measured on average, and it can be 1 eV narrower in an ionic crystal.", "Coordinates of k are in the reciprocal axes of the conventional cell."], "values": {"band_gap_eV": 2.52, "gap_type": "indirect", "valence_top_at": "near k = (0.22, 0, 0)", "conduction_bottom_at": "zone-boundary point k = (0.5, 0, 0.5)", "least_direct_gap_eV": 2.87, "least_direct_gap_at": "zone-boundary point k = (0.5, 0, 0.5)", "band_gap_with_spin_orbit_eV": 2.37, "least_direct_gap_with_spin_orbit_eV": 2.71}, "structure": {"cell": {"a": 5.535, "b": 3.83, "c": 11.714}, "sites": [["Pb", "4c", 0.1097, 0.25, 0.1378], ["C", "4c", 0.3814, 0.25, 0.9005], ["N", "4c", 0.0812, 0.25, 0.6425], ["N", "4c", 0.1723, 0.25, 0.9392]], "relaxed_in": "r²SCAN+rVV10", "starting_structure": "a calculated one from the Materials Project"}, "ground_state": {"method": "r²SCAN+rVV10", "program": "dft", "energy_above_hull_meV_per_atom": 53, "band_gap_eV": 1.97, "band_gap_with_spin_orbit_eV": 1.83, "magnetic_order": "none"}, "run_times": {"this_property": ["HSE06 single point with band energies, 2 runs (16 atoms): 9 s (18 k-points, bands at 2 k-points) and 18 s (32 k-points, bands at 5 k-points) on 16 vCPUs (AMD EPYC).", "HSE06+SOC single point with band energies (16 atoms, 18 k-points, bands at 2 k-points): 81 s on 16 vCPUs (AMD EPYC).", "Together these used 29 vCPU-minutes."]}}